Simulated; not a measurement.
{"formula": "CsCo2P2", "space_group": "I4/mmm", "property": "electric field gradients and quadrupole couplings", "method": {"name": "r²SCAN", "program": "dft", "known_error": "In our tests on 74 crystals, 83 quadrupole couplings of various elements lay typically 10% from the measured ones, and within 25% four times in five, though small ones can be far off."}, "notes": ["The gradients are for atoms at rest. Vzz is the tensor's principal value of largest size. A coupling is the size of eQVzz/h, for the isotope's tabulated quadrupole moment Q (Stone, IAEA, INDC(NDS)-0833, 2021)."], "caution": "Some of these results are doubtful; see the notes after them.", "values": {"sites": {"Cs": {"Vzz_1e21_V_per_m2": -12.0, "asymmetry": 0.0, "isotope": "133Cs", "quadrupole_coupling_size_MHz": 0.993, "highest_NQR_line_MHz": 0.213}, "Co": {"Vzz_1e21_V_per_m2": -1.93, "asymmetry": 0.0, "Vzz_axis": "along c", "isotope": "59Co", "quadrupole_coupling_size_MHz": 19.6, "highest_NQR_line_MHz": 4.19}, "P": {"Vzz_1e21_V_per_m2": -1.91, "asymmetry": 0.0}}}, "structure": {"cell": {"a": 3.67, "c": 14.594}, "sites": [["Cs", "2a", 0, 0, 0], ["Co", "4d", 0, 0.5, 0.25], ["P", "4e", 0, 0, 0.3309]], "relaxed_in": "r²SCAN", "starting_structure": "a calculated one from the Materials Cloud three-dimensional crystals database, as copied in the data set Massive Atomic Diversity"}, "ground_state": {"method": "r²SCAN", "program": "dft", "energy_above_hull_meV_per_atom": 0, "magnetic_order": "none"}, "notes_on_the_results": {"notes": ["By Löwdin's projections, Co's d orbitals hold 7.96 electrons, and dxy + dx²−y² − (dxz + dyz)/2 − dz² is −0.23, with z along the axis of Vzz. These counts move charge from anions to cations, so they compare only between sites with like neighbours, and to about 0.03 electron. A positive imbalance makes Vzz more positive, but uneven p orbitals, which aren't counted, often outweigh it.", "At Cs and P, a coarser mesh of k-points may change the gradient by up to a quarter, or by 0.04 × 10²¹ V/m² where it is small."]}, "run_times": {"this_property": ["r²SCAN single point with electric field gradients, 2 runs (5 atoms): 14 s (1,728 k-points) and 28 s (4,096 k-points) on 4 vCPUs (AMD EPYC).", "r²SCAN single point (5 atoms, 1,125 k-points): 14 s on 4 vCPUs (AMD EPYC).", "Together these used 3.7 vCPU-minutes."]}}